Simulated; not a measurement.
{"formula": "Rb4KReO6", "space_group": "C2/m", "property": "spin–orbit splittings at the band edges", "method": {"name": "r²SCAN with spin–orbit coupling", "program": "dft", "known_error": "In our tests on 11 semiconductors with no atom heavier than tellurium, r²SCAN's split-off energies were typically 5% under the measured ones (in Carrier and Wei, arXiv:cond-mat/0403409), while its gaps are usually too narrow, and its spin splittings have had only one test against measurement (Sakano et al., arXiv:1205.3005)."}, "notes": ["The bands, and so the gap, were made self-consistent with spin–orbit coupling, with no atom moved.", "The crystal has an inversion, which with time reversal keeps every level twofold, so no band's spins are split.", "Coordinates of k are in the reciprocal axes of the conventional cell.", "The remaining notes are on the crystal's structure and ground state.", "The gap in r²SCAN is typically 20 to 30% too narrow, by our tests."], "structure": {"cell": {"a": 6.609, "b": 11.369, "c": 6.394, "beta": 112.99}, "sites": [["Rb", "4g", 0, 0.3304, 0], ["Rb", "4h", 0, 0.1664, 0.5], ["K", "2a", 0, 0, 0], ["Re", "2d", 0, 0.5, 0.5], ["O", "4i", 0.3308, 0, 0.6796], ["O", "8j", 0.186, 0.3821, 0.691]], "relaxed_in": "r²SCAN", "starting_structure": "a calculated one from the Open Quantum Materials Database"}, "values": {"r²SCAN_gap_without_the_coupling_eV": 2.74, "r²SCAN_gap_with_the_coupling_eV": 2.68, "valence_top_at": "near k = (0.13, 0, 0.26)", "conduction_bottom_at": "zone-boundary point k = (0, 1, 0)", "valence_spin_splitting_meV": 0, "valence_spin_splitting_coefficient_α_eV_Å": 0, "conduction_spin_splitting_meV": 0, "conduction_spin_splitting_coefficient_α_eV_Å": 0}, "ground_state": {"method": "r²SCAN", "program": "dft", "energy_above_hull_meV_per_atom": 3, "magnetic_order": "none"}, "notes_on_the_results": {"notes": ["Without the coupling, the conduction edge at the zone-boundary point k = (0, 1, 0) has three levels within 494 meV. With it, the second pair of levels there lies 343 meV higher than the first, and the third 756 meV higher. The closest fit to one threefold level has a split-off energy of 482 meV, with the reverse of the coupling's sign in p orbitals. That doesn't count as a value, since levels so far apart may be unrelated, and fit by chance.", "Without the coupling, the valence edge isn't a threefold level that lies clear of the other bands, so it gets no split-off energy."]}, "run_times": {"this_property": ["r²SCAN+SOC single point with band energies (12 atoms, 40 k-points, with a search for the band edges over many further k-points): 22 s on 16 vCPUs (Intel Xeon)."]}}